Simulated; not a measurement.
{"subject": "A step of wet etching: the Si–H bond of Si(SiH₃)₃–H, attacked in water by F⁻, with 6 further water molecules", "context": "The cluster is a free molecule that stands for one site of silicon, with no lattice to hold it. The etchant is met in ammonium fluoride and buffered HF. Clusters and etchants are crossed systematically, so this needn't be a workable etch, and one step's rate isn't a film's etch rate.", "cluster_smiles": "[SiH3][Si:1]([SiH3])([SiH3])[H:2]", "etchant_smiles": "[F-:3]", "numbered_atoms": "1 is the centre, 2 leaves it, and 3 or an atom like it attacks. Protons on N, O, S and halogens are free to move, so the names are of the starting forms.", "total_charge": -1, "method": {"search": "A learned potential (OrbMol-v2), with a correction for the solvent that we fitted to DFT, searched at random for the complexes, intermediates and saddles, with protons passing directly or by way of the other molecules. It kept only paths on which the named etchant breaks the named bond, though a water may bind the centre too, and which leave the cluster's other bonds whole. So an attack by another of the molecules, on another bond or on a capping group may be faster. Most of that search ran on a quicker network that we taught to copy the potential, which then refined the lowest. All structures are closed shells, so no path by way of radicals, or of the solid's own electrons and holes, was searched.", "structures_and_vibrations": "B3LYP-D4 in PySCF, in a C-PCM continuum of water with SMD's radii (but at least 2 Å for metals), then converged the lowest candidates, followed each saddle downhill to both its ends by relaxations in short steps, and gave the vibrations, by differences of its forces. Its basis is def2-SVP on H to F, and def2-TZVP on heavier atoms without the main groups' f functions, with diffuse functions on N, chalcogens and halogens. Every structure, vibration and energy here is from DFT or beyond. ", "energies": "Final energies are single points by PySCF, in the def2-TZVPD basis with density fitting, in SMD's continuum of water at 25 °C, with SMD18's radii for Br and I and at least 2 Å for each metal. Elements past Kr have def2's scalar-relativistic core potentials, and there is no other relativity, no spin–orbit coupling and no counterpoise correction. The second continuum is C-PCM, with 1.2 times the van der Waals radii (1.32 Å for H, and at least 2.4 Å for metals) and no surface tensions. The values in a vacuum are on the same structures. There most ions with two or more negative charges don't bind their last electrons, which only the basis holds in. CCSD(T) is a composite estimate of its basis limit in a vacuum, with ωB97M-V's solvation energy added: Hartree–Fock in quadruple zeta, MP2's correlation extrapolated from triple and quadruple zeta (both by PySCF), and Psi4's DLPNO-CCSD(T) less its local MP2 in triple zeta, with its normal cut-offs, but for a tight one on pairs and looser ones on triples. The bases are jun-cc-pV(n+d)Z for H, B to F and Al to Cl, cc-pwCVnZ for the d block, and aug-cc-pwCVnZ less its highest diffuse shell for the heavier p block, with core potentials from Cu on. The d block's outer cores and the heavier p block's d shells are correlated, and other cores are frozen. On 14 small reactions of ours, the local approximation was 0.014 eV (0.6% of their mean size) from canonical CCSD(T) on average, and at most 0.04 eV (3%), and bound every complex a little too weakly.", "charges_and_bond_orders": "Charges, Wiberg's bond orders (both in intrinsic atomic orbitals) and frontier levels are ωB97M-V's in SMD. Atoms are numbered by their lines in that point's own structure, and angles are in degrees.", "free_energies": "A free energy adds to each method's energy the zero-point and thermal terms of a rigid rotor and harmonic oscillator, with Grimme's free-rotor entropy for soft modes, at 1 mol/L. Each state is the lowest arrangement that was found for it, with no symmetry number or entropy of conformers, so values are for one bond. Changes of conformer and of hydrogen bonds, the moves of protons away from an intermediate's centre or within the reactants' and products' complexes, and a metal's uptake of water are all taken to be fast.", "barriers_and_rates": "The barrier is the largest rise in free energy along the path, from the separate reactants, their complex, or any intermediate that is reached before that rise's top. B3LYP-D4, with estimated thermal terms, judges which minima off the path are so reached. But where such a minimum seemed deep enough to raise the barrier, and its way in lay within about 30 kJ/mol of that top, ωB97M-V at 25 °C settles it for all methods. Every method's barrier is along the path that is lowest by ωB97M-V, which needn't be its own lowest. Rates are Eyring's, with no tunnelling or recrossing. The continuum is that of pure water at 25 °C at every temperature, which is a rough stand-in for a hot or concentrated bath, and its own entropy is counted in the energy. Bringing molecules together costs a gas's entropy here, so a barrier from the separate reactants probably grows too fast with temperature, by roughly 15 kJ/mol in 100 K, and these rates give no reliable activation energy."}, "known_errors": "These calculations missed their check against measurements, in every method. On 31 measured rates of molecules in water, ωB97M-V's barriers are 13 kJ/mol (17%) off on average, which is over a hundredfold in rate. It orders 49 of 53 clearly different pairs of molecules' rates rightly, but its differences are about as far off as the measured ones are large. Against 19 etch rates of Si, Ge and their compounds, each taken as one site's barrier, it's 27 kJ/mol (30%) off, and orders only 16 of 21 clear pairs rightly, so it doesn't predict selectivities. Its 22 activation energies are 30 kJ/mol (51%) too low on average. No molecule tested an oxidation, fluoride's attack on Si, or any bond of Si or Ge but Si–O, and nothing tested HfO₂, ZrO₂, a low-k film or any III–V compound but AlN. For Si–Si and Si–H bonds, ωB97M-V's barriers are 4 kJ/mol (5%) off on average against five etch rates of silicon, in baths with no oxidant. In our own tests, three new searches in place of the one, with an earlier and less thorough way of following them up, moved 102 barriers by 4 kJ/mol (6%) on average, 13 of them by over 10, and by at most 26. Converging and vibrating the structures again in a triple-zeta basis on every atom moved 21 smaller cases' barriers by 1.2 kJ/mol (1.4%) on average, and by at most 4. The forces leave out the grid's response. Adding it, on a finer grid, moved 34 structures' free energies by 0.3 kJ/mol on average (0.4% of a typical barrier), and by at most 3.", "separate_reactants": {"about": "The zero of every level is the cluster alone at 1 mol/L, and the etchant together with its waters at 1 mol/L, each in the continuum. The etchant's waters are arranged as in a further search, for forms with fewer hydrogen bonds, whose softer vibrations lower the free energy. ", "cluster": {"centre": "Si2", "centre's_charge": -0.0, "centre's_neighbours": [{"atoms": "Si2–H8", "group": "H, which leaves", "length_ang": 1.491, "bond_order": 0.96, "charge": -0.09}, {"atoms": "Si2–Si1", "group": "SiH₃", "length_ang": 2.346, "bond_order": 1.0, "charge": 0.41, "angle_from_the_leaving_atom": 109}, {"atoms": "Si2–Si3", "group": "SiH₃", "length_ang": 2.346, "bond_order": 1.0, "charge": 0.41, "angle_from_the_leaving_atom": 109}, {"atoms": "Si2–Si4", "group": "SiH₃", "length_ang": 2.346, "bond_order": 1.0, "charge": 0.41, "angle_from_the_leaving_atom": 109}], "highest_filled_eV": -9.767, "lowest_empty_eV": 1.078}, "etchant_with_its_waters": {"molecules": "F⁻ + 6 H₂O", "highest_filled_eV": -11.14, "imaginary_modes_counted_as_real_per_cm": ["4i"]}}, "mechanism": "associative: the centre takes a new group, and the bond breaks afterwards", "lowest_path_found": [{"point": "the reactants' complex", "molecules": "Si₄H₁₀ + F⁻ + 6 H₂O", "free_energy_at_25_C_kJ_per_mol": {"ωB97M-V": 40.9, "PBE0-D3(BJ)": 44.0, "r²SCAN-D4": 40.2, "LC-ωPBE-D3(BJ)": 47.3, "ωB97M-V in C-PCM": 37.6}, "energy_without_thermal_terms_by_ωB97M-V_kJ_per_mol": -39.8, "centre": "Si2", "centre's_charge": 0.03, "centre's_neighbours": [{"atoms": "Si2–H5", "group": "H, which leaves", "length_ang": 1.497, "bond_order": 0.94, "charge": -0.12}, {"atoms": "Si2–Si1", "group": "SiH₃", "length_ang": 2.345, "bond_order": 1.0, "charge": 0.42, "angle_from_the_leaving_atom": 108}, {"atoms": "Si2–Si3", "group": "SiH₃", "length_ang": 2.345, "bond_order": 1.0, "charge": 0.42, "angle_from_the_leaving_atom": 108}, {"atoms": "Si2–Si4", "group": "SiH₃", "length_ang": 2.345, "bond_order": 1.0, "charge": 0.42, "angle_from_the_leaving_atom": 108}]}, {"point": "saddle 1", "what": "Between the two ends of its descents, Si2–F6 forms.", "unstable_mode_per_cm": "50i", "that_mode_mostly_changes": ["Si2–F6"], "free_energy_at_25_C_kJ_per_mol": {"ωB97M-V": 74.6, "PBE0-D3(BJ)": 75.5, "r²SCAN-D4": 75.8, "LC-ωPBE-D3(BJ)": 84.1, "ωB97M-V in C-PCM": 65.9}, "energy_without_thermal_terms_by_ωB97M-V_kJ_per_mol": -1.1, "centre": "Si2", "centre's_charge": 0.27, "centre's_neighbours": [{"atoms": "Si2–H5", "group": "H, which leaves", "length_ang": 1.484, "bond_order": 0.91, "charge": -0.14}, {"atoms": "Si2–Si1", "group": "SiH₃", "length_ang": 2.337, "bond_order": 0.98, "charge": 0.37, "angle_from_the_leaving_atom": 119}, {"atoms": "Si2–Si3", "group": "SiH₃", "length_ang": 2.431, "bond_order": 0.86, "charge": 0.22, "angle_from_the_leaving_atom": 93}, {"atoms": "Si2–Si4", "group": "SiH₃", "length_ang": 2.344, "bond_order": 0.97, "charge": 0.38, "angle_from_the_leaving_atom": 121}, {"atoms": "Si2–F6", "group": "F", "length_ang": 2.036, "bond_order": 0.2, "charge": -0.7, "hydrogen_bonds_accepted": 1, "angle_from_the_leaving_atom": 83}], "other_imaginary_modes_counted_as_real_per_cm": ["16i"]}, {"point": "intermediate 1", "what": "an adduct", "molecules": "Si₄H₁₀F⁻ + 6 H₂O", "free_energy_at_25_C_kJ_per_mol": {"ωB97M-V": 71.2, "PBE0-D3(BJ)": 71.8, "r²SCAN-D4": 72.9, "LC-ωPBE-D3(BJ)": 83.0, "ωB97M-V in C-PCM": 63.1}, "energy_without_thermal_terms_by_ωB97M-V_kJ_per_mol": -6.8, "centre": "Si2", "centre's_charge": 0.34, "centre's_neighbours": [{"atoms": "Si2–H5", "group": "H, which leaves", "length_ang": 1.487, "bond_order": 0.9, "charge": -0.15}, {"atoms": "Si2–Si1", "group": "SiH₃", "length_ang": 2.339, "bond_order": 0.97, "charge": 0.36, "angle_from_the_leaving_atom": 121}, {"atoms": "Si2–Si3", "group": "SiH₃", "length_ang": 2.481, "bond_order": 0.79, "charge": 0.17, "angle_from_the_leaving_atom": 89}, {"atoms": "Si2–Si4", "group": "SiH₃", "length_ang": 2.34, "bond_order": 0.97, "charge": 0.35, "angle_from_the_leaving_atom": 120}, {"atoms": "Si2–F6", "group": "F", "length_ang": 1.902, "bond_order": 0.27, "charge": -0.68, "hydrogen_bonds_accepted": 1, "angle_from_the_leaving_atom": 87}]}, {"point": "saddle 2", "what": "Between the two ends of its descents, Si2–H5 breaks and H30 moves from O11 to H5.", "unstable_mode_per_cm": "93i", "that_mode_mostly_changes": ["O11–H30", "Si2–H5"], "free_energy_at_25_C_kJ_per_mol": {"ωB97M-V": 136.4, "PBE0-D3(BJ)": 125.8, "r²SCAN-D4": 118.8, "LC-ωPBE-D3(BJ)": 140.6, "ωB97M-V in C-PCM": 126.2}, "energy_without_thermal_terms_by_ωB97M-V_kJ_per_mol": 66.5, "centre": "Si2", "centre's_charge": 0.5, "centre's_neighbours": [{"atoms": "Si2–H5", "group": "H₂, which leaves", "length_ang": 2.179, "bond_order": 0.11, "charge": -0.21}, {"atoms": "Si2–Si1", "group": "SiH₃", "length_ang": 2.351, "bond_order": 0.96, "charge": 0.39, "angle_from_the_leaving_atom": 73}, {"atoms": "Si2–Si3", "group": "SiH₃", "length_ang": 2.351, "bond_order": 0.97, "charge": 0.38, "angle_from_the_leaving_atom": 77}, {"atoms": "Si2–Si4", "group": "SiH₃", "length_ang": 2.351, "bond_order": 0.97, "charge": 0.39, "angle_from_the_leaving_atom": 75}, {"atoms": "Si2–F6", "group": "F", "length_ang": 1.676, "bond_order": 0.53, "charge": -0.62, "hydrogen_bonds_accepted": 0, "angle_from_the_leaving_atom": 178}], "other_changing_bonds": [{"atoms": "H5–H30", "length_ang": 0.89, "bond_order": 0.67}, {"atoms": "O11–H30", "length_ang": 1.496, "bond_order": 0.23}]}, {"point": "the products' complex", "molecules": "Si₄H₁₀OF⁻ + H₂ + 5 H₂O", "free_energy_at_25_C_kJ_per_mol": {"ωB97M-V": 16.0, "PBE0-D3(BJ)": 29.4, "r²SCAN-D4": 19.9, "LC-ωPBE-D3(BJ)": 25.5, "ωB97M-V in C-PCM": 3.4}, "energy_without_thermal_terms_by_ωB97M-V_kJ_per_mol": -36.5, "centre": "Si2", "centre's_charge": 0.61, "centre's_neighbours": [{"atoms": "Si2–H5", "group": "H₂, which leaves", "length_ang": 4.118, "bond_order": 0, "charge": 0.0}, {"atoms": "Si2–Si1", "group": "SiH₃", "length_ang": 2.353, "bond_order": 0.94, "charge": 0.34}, {"atoms": "Si2–Si3", "group": "SiH₃", "length_ang": 2.348, "bond_order": 0.95, "charge": 0.36}, {"atoms": "Si2–Si4", "group": "SiH₃", "length_ang": 2.353, "bond_order": 0.94, "charge": 0.34}, {"atoms": "Si2–F6", "group": "F", "length_ang": 1.882, "bond_order": 0.34, "charge": -0.7, "hydrogen_bonds_accepted": 0}, {"atoms": "Si2–O11", "group": "OH", "length_ang": 1.824, "bond_order": 0.49, "charge": -0.87, "hydrogen_bonds_accepted": 2}], "imaginary_modes_counted_as_real_per_cm": ["39i"]}], "barrier": {"at_25_C_kJ_per_mol": {"ωB97M-V": 136.4, "PBE0-D3(BJ)": 125.8, "r²SCAN-D4": 118.8, "LC-ωPBE-D3(BJ)": 140.6, "ωB97M-V in C-PCM": 126.2}, "range_over_the_methods_kJ_per_mol": 21.8, "that_range_as_percent_of_ωB97M-V's_barrier": 16, "by_ωB97M-V_it_runs": "from the separate reactants to saddle 2", "its_parts_by_ωB97M-V_kJ_per_mol": {"energy_in_a_vacuum": 4.2, "the_continuum": 62.3, "zero_point_energy": 6.3, "thermal_enthalpy": -6.2, "minus_T_times_entropy": 69.8}, "the_same_rise_by_the_structures'_B3LYP-D4_kJ_per_mol": 139.3}, "rates": [{"celsius": 25, "barrier_by_ωB97M-V_kJ_per_mol": 136.4, "log10_of_the_rate_per_second_with_1_mol_per_L_of_etchant": {"ωB97M-V": -11.1, "PBE0-D3(BJ)": -9.2, "r²SCAN-D4": -8.0, "LC-ωPBE-D3(BJ)": -11.8, "ωB97M-V in C-PCM": -9.3}, "log10_of_the_dilute_rate_constant_from_the_separate_reactants_by_ωB97M-V_L_per_mol_s": -11.1}, {"celsius": 80, "barrier_by_ωB97M-V_kJ_per_mol": 148.7, "log10_of_the_rate_per_second_with_1_mol_per_L_of_etchant": {"ωB97M-V": -9.1, "PBE0-D3(BJ)": -7.5, "r²SCAN-D4": -6.5, "LC-ωPBE-D3(BJ)": -9.7, "ωB97M-V in C-PCM": -7.6}}], "another_path": {"mechanism": "direct: no adduct of the new group was found to lie on the path", "points": ["the reactants' complex", {"point": "saddle 3", "what": "Between the two ends of its descents, Si2–F6 forms, Si2–H5 breaks and H30 moves from O11 to H5.", "unstable_mode_per_cm": "202i", "that_mode_mostly_changes": ["O11–H30", "Si2–H5"], "free_energy_at_25_C_kJ_per_mol": {"ωB97M-V": 139.9, "PBE0-D3(BJ)": 138.2, "r²SCAN-D4": 130.2, "LC-ωPBE-D3(BJ)": 142.4, "ωB97M-V in C-PCM": 137.7}, "energy_without_thermal_terms_by_ωB97M-V_kJ_per_mol": 85.8, "centre": "Si2", "centre's_charge": 0.44, "centre's_neighbours": [{"atoms": "Si2–H5", "group": "H₂, which leaves", "length_ang": 2.204, "bond_order": 0.12, "charge": -0.18}, {"atoms": "Si2–Si1", "group": "SiH₃", "length_ang": 2.354, "bond_order": 0.97, "charge": 0.39, "angle_from_the_leaving_atom": 72}, {"atoms": "Si2–Si3", "group": "SiH₃", "length_ang": 2.355, "bond_order": 0.97, "charge": 0.4, "angle_from_the_leaving_atom": 84}, {"atoms": "Si2–Si4", "group": "SiH₃", "length_ang": 2.351, "bond_order": 0.97, "charge": 0.39, "angle_from_the_leaving_atom": 78}, {"atoms": "Si2–F6", "group": "F", "length_ang": 1.711, "bond_order": 0.5, "charge": -0.59, "hydrogen_bonds_accepted": 2, "angle_from_the_leaving_atom": 174}], "other_changing_bonds": [{"atoms": "H5–H30", "length_ang": 0.882, "bond_order": 0.69}, {"atoms": "O11–H30", "length_ang": 1.549, "bond_order": 0.19}]}, "the products' complex"], "barrier_at_25_C_kJ_per_mol": {"ωB97M-V": 139.9, "PBE0-D3(BJ)": 138.2, "r²SCAN-D4": 130.2, "LC-ωPBE-D3(BJ)": 142.4, "ωB97M-V in C-PCM": 137.7}}, "net_reaction": {"about": "That bond's reaction with the neutral reagent, between separate molecules in the continuum with no explicit water, each at 1 mol/L but for water, which is pure. Against eight measured equilibria, ωB97M-V's net reactions are 28 kJ/mol (109%) too favourable for the four in which HF replaces a borate's OH, and 6 (47%) off on average for the rest. Against the NBS tables (Wagman et al., J. Phys. Chem. Ref. Data 11, Suppl. 2, 1982), ωB97M-V in SMD hydrates a lone HF 14 kJ/mol (43%) too weakly, and a water 4 kJ/mol (16%) too strongly, which by itself makes the side with HF too high.", "smiles": "F + [SiH3][SiH]([SiH3])[SiH3] >> F[Si]([SiH3])([SiH3])[SiH3] + [H][H]", "free_energy_at_25_C_kJ_per_mol": {"ωB97M-V": -65.8, "PBE0-D3(BJ)": -56.1, "r²SCAN-D4": -70.6, "LC-ωPBE-D3(BJ)": -60.0, "CCSD(T)": -62.2, "ωB97M-V in C-PCM": -70.2}, "energy_without_thermal_terms_by_ωB97M-V_kJ_per_mol": -60.6}, "starts_in_the_search": 8837, "series": ["Si–H, with H or SiH₃ on the centre, in which what changes is the number of SiH₃ groups on the centre", "Si–H, with OH or SiH₃ on the centre, in which what changes is the number of SiH₃ groups on the centre", "Si–H, with F or SiH₃ on the centre, in which what changes is the number of SiH₃ groups on the centre", "Si–H, with SiH₃ or GeH₃ on the centre, in which what changes is the number of GeH₃ groups on the centre", "M–H with three M′H₃ groups, in which what changes is the elements M and M′", "Si–H, with SiH₃ or OSiH₃ on the centre, in which what changes is the number of OSiH₃ groups on the centre", "Si(SiH₃)₃–H with each etchant"], "structures_ang": {"the separate cluster": ["Si -0.854 -2.035 -0.219", "Si -0.554 0.232 0.304", "Si -0.176 1.452 -1.663", "Si 1.281 0.477 1.745", "H 0.366 -2.557 -0.890", "H -1.093 -2.835 1.012", "H -2.010 -2.222 -1.136", "H -1.780 0.748 0.977", "H 1.048 0.942 -2.337", "H 0.017 2.896 -1.365", "H -1.322 1.314 -2.602", "H 1.491 1.907 2.096", "H 1.077 -0.292 3.001", "H 2.510 -0.028 1.078"], "the reactants' complex": ["Si 2.739 -1.593 0.229", "Si 1.455 -2.049 -1.679", "Si 1.432 -0.194 -3.113", "Si -0.728 -2.682 -1.104", "H 2.095 -3.190 -2.407", "F 0.204 0.077 -0.253", "O -0.497 -0.321 2.201", "O -3.259 0.117 2.297", "O -1.892 1.304 -1.171", "O -0.169 2.451 2.501", "O 1.424 2.327 0.218", "O -2.635 2.638 1.151", "H 3.952 -2.460 0.271", "H 1.978 -1.852 1.479", "H 3.212 -0.184 0.250", "H 0.045 0.237 -3.425", "H 2.092 -0.519 -4.410", "H 2.163 0.959 -2.528", "H -1.740 -1.755 -1.674", "H -1.038 -4.041 -1.636", "H -0.915 -2.742 0.368", "H -0.209 -0.237 1.246", "H 0.045 -1.029 2.578", "H -3.189 1.025 1.928", "H -2.322 -0.177 2.314", "H -2.536 0.629 -1.430", "H -1.099 0.790 -0.850", "H -0.259 1.478 2.597", "H 0.459 2.534 1.745", "H 2.358 2.134 0.383", "H 1.017 1.444 -0.004", "H -1.778 2.669 1.637", "H -2.405 2.212 0.291"], "saddle 1": ["Si 2.567 -0.464 2.036", "Si 0.607 0.512 1.221", "Si 1.757 2.318 0.070", "Si -0.635 1.870 2.672", "H 0.015 -0.011 -0.036", "F -0.500 -0.966 2.081", "O -2.761 0.959 -0.956", "O 1.467 -0.232 -2.796", "O -1.537 -2.507 -1.736", "O -2.554 -1.334 0.574", "O -1.311 -0.075 -3.100", "O 1.181 -2.633 -1.461", "H 3.315 0.539 2.846", "H 2.393 -1.674 2.888", "H 3.464 -0.851 0.907", "H 0.813 3.316 -0.533", "H 2.695 3.145 0.897", "H 2.597 1.873 -1.097", "H -0.170 3.289 2.687", "H -0.590 1.389 4.081", "H -2.068 1.896 2.262", "H -2.718 0.184 -0.346", "H -2.372 1.692 -0.456", "H 1.459 -1.063 -2.262", "H 1.907 0.428 -2.236", "H -1.514 -1.701 -2.306", "H -1.934 -2.184 -0.895", "H -3.306 -1.655 1.094", "H -1.792 -1.223 1.215", "H -0.339 0.002 -2.959", "H -1.737 0.404 -2.352", "H 0.189 -2.646 -1.482", "H 1.413 -2.597 -0.521"], "intermediate 1": ["Si 2.636 -0.391 2.087", "Si 0.594 0.402 1.266", "Si 1.751 2.280 0.131", "Si -0.640 1.917 2.554", "H 0.085 -0.043 -0.058", "F -0.366 -1.066 2.003", "O -2.787 0.927 -0.864", "O 1.400 -0.218 -2.819", "O -1.557 -2.538 -1.751", "O -2.554 -1.415 0.606", "O -1.384 -0.076 -3.059", "O 1.169 -2.634 -1.492", "H 3.246 0.642 2.972", "H 2.587 -1.660 2.869", "H 3.599 -0.612 0.968", "H 0.830 3.347 -0.392", "H 2.791 3.056 0.888", "H 2.489 1.840 -1.108", "H 0.251 2.979 3.104", "H -1.402 1.346 3.702", "H -1.637 2.612 1.686", "H -2.738 0.138 -0.274", "H -2.404 1.651 -0.346", "H 1.410 -1.056 -2.296", "H 1.808 0.446 -2.240", "H -1.553 -1.717 -2.300", "H -1.951 -2.243 -0.900", "H -3.282 -1.751 1.150", "H -1.770 -1.329 1.209", "H -0.409 0.002 -2.942", "H -1.791 0.393 -2.294", "H 0.177 -2.659 -1.508", "H 1.403 -2.573 -0.553"], "saddle 2": ["Si -0.240 4.179 0.955", "Si -0.798 2.145 1.994", "Si 1.030 0.688 2.245", "Si -2.687 1.100 1.063", "H -0.243 1.686 -0.063", "F -1.246 2.560 3.554", "O 1.847 -3.321 -0.279", "O -0.834 -2.835 0.398", "O 2.790 -0.839 -1.026", "O -1.109 -1.699 -2.064", "O 0.546 0.247 -1.795", "O 0.676 -3.727 -2.837", "H 1.169 4.165 0.483", "H -1.125 4.439 -0.212", "H -0.394 5.315 1.908", "H 1.378 0.531 3.686", "H 2.230 1.207 1.537", "H 0.710 -0.655 1.701", "H -3.813 1.082 2.040", "H -3.148 1.817 -0.154", "H -2.379 -0.306 0.695", "H 0.945 -3.146 0.071", "H 2.213 -2.425 -0.482", "H 0.627 0.836 -2.561", "H -0.934 -2.129 1.055", "H 1.941 -0.374 -1.334", "H 3.130 -0.294 -0.301", "H -1.963 -1.381 -2.391", "H -0.492 -0.880 -2.007", "H 0.051 1.148 -0.709", "H -1.030 -2.397 -0.469", "H -0.024 -3.051 -2.711", "H 1.172 -3.684 -1.989"], "the products' complex": ["Si 0.017 2.656 0.616", "Si -1.427 0.844 0.209", "Si -2.734 -0.021 1.957", "Si -1.976 0.352 -2.026", "H 1.202 2.221 -2.646", "F -2.782 2.146 0.107", "O 2.144 -0.395 -1.181", "O -0.882 -3.007 -0.085", "O 3.541 -0.091 1.144", "O 1.314 -3.006 -1.869", "O -0.178 -0.472 0.396", "O 1.282 -0.540 2.631", "H 1.466 2.305 0.653", "H -0.136 3.726 -0.413", "H -0.292 3.302 1.927", "H -4.095 -0.395 1.471", "H -2.945 0.999 3.025", "H -2.178 -1.231 2.630", "H -1.016 -0.567 -2.704", "H -3.315 -0.305 -2.114", "H -2.066 1.580 -2.868", "H 2.739 -0.253 -0.401", "H 2.197 0.411 -1.716", "H 0.581 -0.405 -0.224", "H -0.682 -2.053 0.134", "H 2.781 -0.255 1.760", "H 4.170 -0.807 1.321", "H 0.524 -3.084 -1.291", "H 1.644 -2.101 -1.692", "H 1.123 1.715 -3.210", "H -1.730 -2.984 -0.553", "H 1.039 0.228 3.169", "H 0.668 -0.512 1.842"], "saddle 3": ["Si 2.513 2.384 0.491", "Si 0.903 0.696 0.814", "Si -1.214 1.568 1.364", "Si 1.178 -1.121 -0.652", "H 0.520 1.614 -1.153", "F 1.363 0.004 2.309", "O -0.799 0.134 -4.476", "O 4.012 -1.067 2.240", "O -1.873 -2.519 0.775", "O -0.815 -1.726 3.199", "O -1.615 0.985 -2.132", "O -2.954 -1.031 -1.219", "H 3.330 2.109 -0.719", "H 1.861 3.711 0.330", "H 3.427 2.458 1.664", "H -1.182 1.887 2.819", "H -2.324 0.616 1.129", "H -1.479 2.826 0.624", "H -0.014 -1.388 -1.487", "H 1.502 -2.348 0.126", "H 2.326 -0.831 -1.553", "H -1.136 0.474 -3.585", "H -1.146 -0.767 -4.545", "H 3.103 -0.747 2.376", "H 3.907 -1.851 1.680", "H -1.358 -3.204 0.324", "H -2.233 -1.943 0.049", "H -1.154 -1.966 2.305", "H 0.010 -1.243 3.032", "H -0.266 1.388 -1.486", "H -2.131 1.805 -2.161", "H -2.449 -0.205 -1.555", "H -3.816 -0.702 -0.929"]}, "run_times": ["search by a learned potential (OrbMol-v2) plus a model of solvation (33 atoms): 2,232 s on 32 vCPUs (AMD EPYC).", "convergence of saddles, with the descents to their ends, by B3LYP-D4 in C-PCM water, in PySCF, 3 runs (33 atoms): 662 to 1,809 s each on 16 vCPUs (AMD EPYC, Intel Xeon).", "relaxation of the lowest candidates by B3LYP-D4 in C-PCM water, in PySCF, 3 runs (33 atoms): 470 to 632 s each on 16 vCPUs (AMD EPYC, Intel Xeon).", "vibrations by B3LYP-D4 in C-PCM water, in PySCF, 6 runs (33 atoms): 682 to 1,066 s each on 32 vCPUs (AMD EPYC, Intel Xeon).", "search by a learned potential (OrbMol-v2) plus a model of solvation, 3 runs (14 to 19 atoms): 19 to 645 s each on 16 vCPUs (AMD EPYC).", "relaxation of the lowest candidates by B3LYP-D4 in C-PCM water, in PySCF, 5 runs (2 to 19 atoms): 12 to 289 s each on 4 vCPUs (AMD EPYC).", "vibrations by B3LYP-D4 in C-PCM water, in PySCF, 3 runs (14 to 19 atoms): 98 to 385 s each on 16 vCPUs (AMD EPYC).", "search by a learned potential (OrbMol-v2) plus a model of solvation, 2 runs (2 atoms): 11 to 13 s each on 4 vCPUs (AMD EPYC).", "vibrations by B3LYP-D4 in C-PCM water, in PySCF, 2 runs (2 atoms): 4 to 7 s each on 4 vCPUs (AMD EPYC).", "def2-TZVPD single points in PySCF, in four functionals in SMD water, and in ωB97M-V also in C-PCM and a vacuum, 6 runs (33 atoms): 688 to 869 s each on 8 vCPUs (AMD EPYC, Intel Xeon).", "def2-TZVPD single points in PySCF, in four functionals in SMD water, and in ωB97M-V also in C-PCM and a vacuum, 5 runs (2 to 19 atoms): 5 to 246 s each on 4 vCPUs (AMD EPYC)."]}